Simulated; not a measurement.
{"material": "amorphous Si₆₅Al₂₃Ba₁₂ oxynitride with 19% N", "nominal_atomic_percent": {"Al": 8.81, "Ba": 4.59, "N": 11.73, "O": 49.99, "Si": 24.89}, "how_its_cells_were_made": "The learned potential PET-MAD-S 1.6 cooled 6 melts of about 98 atoms (starting temperature 3700 to 4300 K) at 81 to 95 K/ps, with its pressure corrected to DFT's, to 45% of their starting temperature, and then to 300 K in a few ps. VASP, in r²SCAN+rVV10 without spin, then relaxed each glass's atoms and volume at 0 K. Springs kept the hot anions from pairing. So fast a quench leaves more disorder than a real glass has, and the composition may really crystallise or unmix.", "cell": "Number 5 of 6. One cell's values scatter about the glass's.", "atoms_in_the_cell": {"Al": 9, "Ba": 4, "N": 11, "O": 49, "Si": 24}, "structure": {"method": "A learned potential's quench, last relaxed in r²SCAN+rVV10 by our DFT code.", "cubic_cell_side_angstrom": 11.021, "positions_angstrom": {"Al": [[3.82, 4.22, 5.57], [7.01, 6.94, 6.88], [10.18, 3.75, 2.14], [8.86, 8.1, 9.44], [4.07, 1.14, 0.52], [10.35, 9.8, 7.62], [1.15, 4.74, 7.06], [7.53, 2.4, 1.2], [6.95, 7.75, 0.41]], "Ba": [[7.24, 6.01, 3.51], [5.55, 10.32, 3.55], [0.69, 6.94, 4.12], [2.13, 4.91, 10.9]], "N": [[4.68, 5.29, 9.92], [2.03, 3.46, 5.86], [7.76, 9.39, 10.41], [9.13, 8.06, 3.88], [10.48, 8.54, 8.93], [5.86, 3.15, 8.26], [7.62, 8.11, 8.12], [10.54, 4.27, 6.12], [4.13, 5.64, 4.41], [6.42, 3.39, 0.11], [5.63, 8.05, 10.11]], "O": [[7.63, 0.68, 1.06], [4.53, 1.47, 2.25], [1.83, 1.51, 2.56], [8.52, 3.22, 2.28], [0.08, 3.73, 3.6], [5.14, 1.26, 10.22], [7.2, 8.5, 2.01], [2.61, 0.8, 7.02], [9.99, 2.44, 8.78], [1.48, 8.84, 10.91], [0.97, 0.34, 0.38], [5.32, 3.26, 5.62], [7.61, 1.65, 9.41], [8.2, 5.93, 6.04], [8.38, 10.4, 3.67], [8.63, 6.96, 10.84], [5.9, 7.3, 5.59], [5.98, 5.95, 8.03], [6.66, 1.13, 6.47], [2.17, 5.69, 2.38], [6.5, 6.08, 0.91], [4.58, 8.15, 3.51], [7.9, 3.36, 6.34], [4.0, 7.51, 8.06], [6.16, 10.32, 8.21], [4.48, 4.75, 1.6], [9.59, 0.35, 10.35], [0.34, 0.11, 8.02], [7.51, 9.76, 5.88], [3.76, 4.69, 7.34], [3.35, 3.5, 3.5], [0.56, 1.6, 5.28], [2.71, 2.3, 0.28], [3.44, 10.54, 0.76], [9.77, 4.5, 10.56], [8.78, 0.04, 7.82], [10.12, 9.53, 5.93], [3.25, 1.23, 4.64], [1.52, 6.38, 6.64], [0.15, 6.7, 10.84], [3.22, 7.87, 5.77], [9.05, 4.85, 8.21], [1.84, 7.13, 8.94], [1.86, 9.17, 7.36], [0.2, 2.89, 1.0], [2.59, 10.71, 9.38], [9.44, 9.7, 1.38], [0.67, 4.38, 8.72], [9.91, 5.54, 1.85]], "Si": [[2.13, 1.69, 5.78], [6.42, 2.73, 6.65], [2.12, 10.31, 10.89], [4.42, 7.3, 4.84], [5.58, 4.87, 0.38], [9.82, 5.95, 0.3], [2.49, 7.6, 7.33], [7.25, 10.79, 7.1], [8.86, 9.39, 4.95], [3.52, 5.06, 2.93], [9.09, 1.15, 9.06], [8.6, 9.09, 2.63], [8.94, 4.6, 6.6], [0.37, 3.25, 5.08], [6.19, 2.36, 9.75], [1.88, 10.69, 7.95], [3.27, 1.93, 3.16], [6.63, 9.06, 9.15], [4.96, 6.88, 9.16], [1.34, 1.77, 1.03], [5.01, 4.6, 8.33], [8.56, 10.57, 0.3], [0.72, 7.89, 9.81], [10.15, 4.02, 9.06]]}}, "density": {"method": "The volume that VASP's r²SCAN+rVV10 gave after the learned potential's quench.", "known_error": "It was 4% from the measured density (root mean square) in 45 oxide glasses and dense films.", "g_per_cm3": 2.98}, "thermal_conductivity": {"method": "Calculated by the harmonic theory of Allen and Feldman, in r²SCAN+rVV10 without spin, by our plane-wave PAW DFT code. That relaxed the cell's atoms again at its volume, to 0.003 eV/Å, and found its force constants by perturbation theory, at 500 eV and Γ. They were interpolated to 4×4×4 wavevectors, with the long-ranged forces of the Born charges. A mode's diffusivity sums its couplings to the others by the heat flux, and we gave that sum's delta function a Gaussian's standard deviation of 1.5 meV, which is four spacings of the lower half of the modes. The modes have Bose–Einstein statistics, and the structure is frozen at every temperature. Anharmonicity, the long free paths of sound waves, any electrons' heat and a film's interfaces are left out.", "known_error": "It usually reads low, and it failed its check on films. For about 55 bulk oxide glasses at room temperature, it gave a median 0.8 of the measured value, and 0.65 to 1.1 for eight in ten. About a quarter of those were measured as diffusivities, which we multiplied by our own heat capacities. For 19 oxide and nitride films the median was 0.8 too, but that range was 0.5 to 1.6, and it predicted the changes between one laboratory's films no better than assuming none. In–Zn and In–Ga–Zn oxides read 0.45 to 0.75, and no oxide of Hf or Zr could be checked. Other temperatures are nearly unchecked, and the cold values can be much lower still, as Si₃N₄'s was at 100 K.", "at_300_k_w_per_m_k": 0.827, "along_x_y_and_z_at_300_k_w_per_m_k": [0.676, 0.85, 0.956], "by_temperature_w_per_m_k": {"100 K": 0.374, "150 K": 0.544, "200 K": 0.667, "250 K": 0.759, "300 K": 0.827, "400 K": 0.922, "500 K": 0.98, "600 K": 1.02}}, "dielectric_response": {"method": "Perturbation theory in r²SCAN+rVV10 by our DFT code, on a shifted 2×2×2 mesh, with the ions' part from the harmonic modes at Γ. One soft mode can dominate that part in a cell.", "known_error": "These weren't themselves checked against measurements. In 356 oxide cells both constants were a median 2% above those of a method in VASP, whose static constant erred by about 25% against measured oxides. That one was 1.6 to 1.8 times too high for five of nine films with much La or Zr, and only 0.4 to 0.6 of the four highest measured constants, those of Nb₂O₅, SrTa₂O₆, LaLuO₃ and a bismuth borate.", "electronic_dielectric_constant": 2.67, "static_dielectric_constant": 7.55, "mean_born_charges_e": {"Al": 2.64, "Ba": 2.62, "N": -2.05, "O": -1.76, "Si": 3.1}}, "run_times": ["r²SCAN+rVV10 relaxation, perturbation theory with a field and Allen–Feldman sums in our DFT code (97 atoms): 343 s on 16 vCPUs (AMD EPYC)."]}